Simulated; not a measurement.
{"film": "amorphous In–Sn oxide (In:Sn = 9:1)", "atoms_in_a_cell": {"In": 54, "Sn": 6, "O": 93}, "method": "Plane-wave PAW calculations in our DFT code, on periodic amorphous cells of 52 to 72 metal atoms, which a learned potential quenched and r²SCAN relaxed. The other methods are single points there, and the nuclei are at rest. DD-PBE0 has 1/ε∞ of exact exchange, and HISS is a double range-separated hybrid. DD-RSH-CAM has Thomas and Fermi's range here, counting any filled outer d shells, which isn't fitted to ε(q) as the published method's is. In the gaps that share is 0.242 and that range 1.28 Å⁻¹, while for ε∞ DD-PBE0's share is 1.11 over r²SCAN's ε∞ of the cell. The structures are from the one k-point (¼, ¼, ¼), and the levels and masses from a 2×2×2 mesh that includes Γ. Permittivities are by perturbation theory, with the field on a shifted 2×2×2 mesh in r²SCAN, and at that one k-point in DD-PBE0, which lowered a hybrid's ε∞ by 1% in a cell of InGaZnO₄. The middle of the smooth cutoff is at 540 eV, or 510 in the hybrids and 570 in TASK, and the ageing's trials were at 330.", "film's_making": "The film is modelled by 6 cubic and periodic cells of 153 atoms, with no surface and no hydrogen of their own. They're fully oxidised (In at +3, Sn at +4), so no cation dopes them, and they have no carriers. A learned potential cooled each from a melt, at 30 K/ps from 1,900 to 700 K, at no pressure. Its cations began mixed at random, and cells so small can't show whether they would separate. 6 more of this film's cells were dropped for beginning to crystallise. r²SCAN relaxed the cells to zero pressure, though a cube keeps a shear stress, mostly of 1 to 2 GPa, and aged them: it put a vacancy (neutral, and +2) or a proton at each O, or a hydride beside each metal atom, relaxed, undid that and relaxed again, and kept forms that were over 0.04 eV lower with no O–O or metal–metal bond. A wider search can still find lower ones. A sputtered or ALD film isn't made so, and its structure may differ.", "definitions": "The gap is from the highest filled level to the lowest empty one. The former is a localised tail state, so it isn't a Tauc gap. An edge's zero is the electrostatic potential within 0.5 Å of the O nuclei, less the free atom's, as a mean. It depends on the PAW datasets, so only changes between films in one method mean anything. Those aren't band offsets, since the zero moves with O's neighbours, as a core level does. The mass is the mean of three at the conduction band's minimum, with no carriers. The ions' part is harmonic and at fixed strain, and one soft mode can raise it greatly, so a film's is its cells' median. A metal atom is bonded to each O within 2.65 Å for In and 2.6 Å for Sn. The number of atoms that a state is spread over is the inverse of the sum of their shares' squares. Bragg strength is the mean of the three largest |⟨exp(ik·r)⟩|², and crystal-like atoms are counted by Steinhardt's q₆, each for the more ordered of the cations and the anions. A cell that passed 0.35 or 25% was dropped.", "known_errors": "The following tests are of the same methods in amorphous In–Ga–Zn oxides, and not in this film. In one cell of InGaZnO₄, Γ alone gave gaps within 0.05 eV (1.1%) of this mesh's in r²SCAN, TASK, HSE06, PBE0, DD-RSH-CAM and G₀W₀, and finer meshes raised r²SCAN's ε∞ by 0.4%. G₀W₀'s gap there, at Γ, was 21% wider from HSE06 than from r²SCAN. Before any ageing, eight cells of InGaZnO₄ that were three times as large had mean gaps at Γ 11 ± 4% narrower in r²SCAN and 7 ± 2% in HSE06 than eight of 168 atoms (with standard errors). So the gap isn't converged in size, probably since a larger cell holds a deeper tail state. In r²SCAN those cells were 1.3 ± 0.8% denser, and their mean bonds 0.1 to 0.2% longer. For ten cells drawn at random across the films, r²SCAN in VASP (at 600 eV, with its own PAW datasets) gave gaps at Γ 1.2 to 2.7% narrower than our DFT code's, and pressures of 0.8 to 1.1 GPa, which our DFT code's stiffnesses turn into 0.8 to 1.2% more volume. With harder datasets, at 750 eV and Γ alone, one of them had −0.6 GPa.", "lab_check": "Measured amorphous oxides with Sn, Si or Mg were compared with the nearest of our films, or with a mean of two. Films with W, Al, Hf or any other added cation weren't checked, nor were any masses, edges or permittivities. Four densities, of In–Si and In–Sn oxides, were 7.2% off in r²SCAN (root mean square), and their changes by 60% of the measured ones, which misses our bars of 5 and 50%. In–Si's three were 5 to 9% too high and In–Sn's 4% too low, but they were measured in different ways. With no bar set, ours were 16 and 21% denser than an ALD Sn–Zn oxide and SnO₂ from solution. The peaks of nine In–O, Sn–O and Zn–O bond lengths were 0.8% off (root mean square), within our bar of 2%. Against six measured gaps of oxides with Sn or Mg, HSE06's were 17 to 45% too narrow (31% on average), which misses our bar of 15%, r²SCAN's 63% and TASK's 36%, while DD-RSH-CAM's were on average 18% too wide. HISS's and DD-PBE0's were 12 and 15% off, either way (root mean squares). No method gave the changes from film to film better than guessing none, though the papers' ways of reading a gap differ by about as much as their films do. A measured gap is an extrapolated onset, which leaves out the tail states that set these.", "cell": 4, "structure_in_r²SCAN": {"cube's_side_Å": 12.6085, "positions_Å": ["In 0.290 4.788 10.248", "In 8.814 4.255 5.223", "In 6.222 1.658 0.034", "In 4.232 9.721 0.745", "In 8.249 11.135 0.847", "In 5.661 7.373 11.096", "In 10.594 9.196 6.916", "In 2.730 11.064 4.077", "In 5.229 2.724 3.172", "In 9.628 3.905 11.694", "In 9.236 5.742 2.062", "In 8.524 1.032 10.499", "In 0.419 7.092 7.170", "In 8.877 2.994 7.996", "In 11.429 12.178 11.769", "In 0.045 10.832 8.931", "In 2.715 6.375 12.014", "In 4.210 8.030 6.775", "In 3.123 1.874 6.943", "In 5.690 1.109 8.849", "In 12.300 6.290 0.695", "In 11.702 12.018 2.522", "In 0.744 12.252 6.132", "In 10.581 8.773 1.541", "In 10.497 1.613 4.501", "In 3.428 3.165 10.914", "In 5.964 5.933 4.137", "In 7.172 6.889 7.649", "In 10.114 6.001 8.391", "In 7.142 10.595 7.727", "In 5.959 4.744 0.738", "In 8.718 6.947 11.458", "In 12.161 5.478 3.975", "In 1.076 1.968 3.933", "In 6.940 8.083 1.973", "In 11.601 1.768 9.791", "In 8.882 7.489 4.779", "In 2.315 0.170 10.093", "In 5.803 3.904 6.916", "In 2.505 5.210 5.361", "In 12.077 8.213 10.518", "In 3.598 11.097 7.379", "In 5.647 11.115 10.766", "In 8.710 10.961 4.153", "In 12.151 3.348 6.725", "In 2.246 4.175 1.803", "In 7.015 0.836 5.752", "In 6.767 4.418 10.114", "In 1.070 9.834 0.833", "In 8.731 2.166 1.806", "In 0.288 8.706 4.039", "In 11.880 2.857 0.986", "In 2.432 0.561 1.084", "In 5.784 9.794 4.586", "Sn 3.549 5.493 8.513", "Sn 9.820 12.452 7.362", "Sn 5.793 12.189 2.341", "Sn 3.038 7.397 2.933", "Sn 9.284 10.083 10.579", "Sn 3.035 9.163 10.300", "O 9.236 0.030 5.282", "O 0.231 0.068 10.155", "O 1.179 2.228 1.714", "O 2.732 11.120 0.812", "O 6.339 0.448 10.852", "O 4.567 10.843 3.137", "O 6.742 2.998 1.709", "O 2.175 6.353 1.496", "O 6.950 11.199 5.581", "O 4.364 4.325 2.147", "O 9.777 11.125 2.348", "O 2.140 9.172 2.824", "O 9.773 2.806 9.856", "O 6.308 8.739 7.060", "O 1.490 6.771 4.190", "O 11.615 11.483 7.116", "O 9.225 9.510 12.592", "O 5.381 3.289 11.678", "O 12.161 8.839 8.267", "O 2.327 3.667 3.933", "O 3.417 4.036 6.881", "O 11.906 3.215 4.548", "O 1.108 9.563 10.295", "O 4.638 1.043 1.485", "O 9.246 7.435 7.157", "O 7.477 0.382 1.486", "O 8.970 7.908 2.626", "O 3.961 9.751 5.610", "O 3.547 1.569 9.060", "O 7.656 4.986 11.953", "O 5.279 1.774 6.868", "O 0.389 5.193 6.032", "O 9.952 5.651 4.083", "O 2.293 4.292 12.304", "O 0.647 6.570 11.381", "O 8.331 2.175 12.228", "O 12.134 6.258 8.877", "O 5.589 4.010 4.804", "O 7.581 5.945 5.527", "O 2.288 4.509 9.670", "O 3.571 7.060 10.005", "O 12.202 0.328 4.373", "O 3.052 12.503 5.907", "O 11.842 7.901 5.670", "O 6.706 8.019 4.128", "O 11.280 1.632 11.910", "O 7.243 2.424 9.350", "O 7.125 7.820 12.555", "O 11.774 4.296 11.945", "O 5.377 11.630 8.416", "O 2.487 6.700 7.168", "O 1.126 1.832 6.238", "O 7.137 10.501 2.780", "O 5.121 6.202 7.310", "O 10.752 1.357 2.227", "O 7.800 0.228 7.690", "O 7.080 6.770 9.794", "O 4.062 6.697 4.569", "O 4.901 9.234 11.228", "O 4.946 4.165 9.116", "O 3.517 11.172 10.467", "O 5.904 11.062 0.462", "O 10.515 1.748 6.888", "O 0.024 4.651 2.037", "O 2.696 1.355 11.752", "O 9.841 3.895 1.250", "O 7.069 5.859 2.296", "O 7.524 4.783 8.077", "O 2.136 0.245 3.178", "O 8.839 2.688 3.858", "O 3.448 9.247 8.317", "O 5.955 0.884 3.938", "O 9.572 9.394 5.102", "O 1.085 10.401 5.162", "O 12.563 3.241 8.794", "O 4.747 8.135 2.019", "O 0.138 11.867 0.697", "O 9.643 5.467 10.267", "O 10.146 0.248 9.317", "O 10.178 4.422 6.954", "O 11.837 7.237 2.662", "O 2.646 8.581 12.329", "O 4.750 6.011 12.268", "O 9.265 10.503 7.924", "O 10.158 6.664 0.433", "O 11.245 10.464 10.533", "O 9.180 11.931 11.652", "O 12.164 8.569 0.100", "O 1.727 11.820 8.112", "O 12.162 9.954 2.519", "O 9.902 8.188 10.175", "O 7.686 2.797 6.293", "O 7.413 10.251 9.922"], "greatest_shear_stress_from_being_held_cubic_GPa": 2.7}, "network_in_r²SCAN": {"percent_of_atoms_by_their_number_of_bonds": {"In": {"4": 2, "5": 31, "6": 59, "7": 7}, "Sn": {"5": 33, "6": 67}, "O": {"3": 32, "4": 67, "5": 1}}, "bonds'_quartiles_Å": {"In–O": [2.118, 2.168, 2.249], "Sn–O": [2.023, 2.073, 2.103]}, "percent_of_linked_polyhedra_that_share": {"a corner": 67, "an edge": 31, "a face": 1}, "radius_of_a_cell's_widest_void_to_the_nuclei_Å": 2.3, "Bragg_strength": 0.31, "percent_of_crystal-like_atoms": 12, "mean_Bader_charges_e": {"In": 1.94, "Sn": 2.51, "O": -1.29}}, "edge_states_in_HSE06": {"highest_filled": {"atoms_that_it_is_spread_over": 24, "percent_on": {"In": 6, "Sn": 0, "O": 93}}, "lowest_empty": {"atoms_that_it_is_spread_over": 144, "percent_on": {"In": 43, "Sn": 5, "O": 52}}}, "warnings_on_these_values": ["permittivities: soft_polar_mode", "DD-PBE0's ε∞: coarse_field_mesh"], "values": {"gap, in eV": {"r²SCAN": 1.04, "TASK": 1.94, "HSE06": 1.98, "HISS": 2.89, "DD-PBE0": 2.59, "DD-RSH-CAM": 3.24}, "valence edge against a reference at the O atoms, in eV": {"r²SCAN": -10.45, "TASK": -11.01, "HSE06": -11.16, "HISS": -12.16, "DD-PBE0": -11.51, "DD-RSH-CAM": -12.19}, "conduction edge against a reference at the O atoms, in eV": {"r²SCAN": -9.41, "TASK": -9.07, "HSE06": -9.18, "HISS": -9.27, "DD-PBE0": -8.92, "DD-RSH-CAM": -8.94}, "electron's effective mass, in m₀": {"r²SCAN": 0.182, "TASK": 0.229, "HSE06": 0.204}, "optical permittivity ε∞": {"r²SCAN": 4.59, "DD-PBE0": 4.14}, "ions' part of the static permittivity": {"r²SCAN": 13.2}, "density, in g/cm³": {"r²SCAN": 6.96}, "mean In–O bond, in Å": {"r²SCAN": 2.196}, "mean Sn–O bond, in Å": {"r²SCAN": 2.075}, "mean number of bonds of In": {"r²SCAN": 5.72}, "mean number of bonds of Sn": {"r²SCAN": 5.67}, "mean number of bonds of O": {"r²SCAN": 3.69}}, "ageing_in_r²SCAN": {"trials": 477, "distinct_lower_forms_found,_summed_over_their_rounds": 3, "lower_forms_taken": 1, "each_cell's_fall_in_energy_eV": [0.08], "like_trials_afterwards_at_random_sites": 24, "falls_of_over_0.04_eV_in_those": []}, "note_on_the_runs": "A run of the ageing, or of its test, holds up to about 50 relaxations, of which only the longest gives the steps and atoms below. A figure in a warning there is one run's.", "run_times": ["anneals by molecular dynamics, and relaxations with a learned potential, and not DFT, 3 runs (153 atoms): 106 to 863 s each on one shared H100.", "r²SCAN relaxation of the atoms and the volume, in our DFT code, 2 runs (153 atoms): 52 to 61 s each on 16 vCPUs (AMD EPYC, Intel Xeon).", "rough r²SCAN relaxations that age the cell, in our DFT code, 159 runs (152 to 154 atoms): 184 to 1,791 s each on 8 vCPUs (AMD EPYC, Intel Xeon).", "r²SCAN relaxations of the ageing's lower forms, in our DFT code (153 atoms): 46 s on 16 vCPUs (Intel Xeon).", "permittivities by perturbation theory, in r²SCAN and then DD-PBE0, in our DFT code (153 atoms): 73 s on one H100.", "single points in r²SCAN, TASK, HSE06, HISS, DD-PBE0, DD-RSH-CAM, with the search for lower states, in our DFT code (153 atoms): 3,335 s on 32 vCPUs (AMD EPYC).", "effective masses by perturbation theory, in r²SCAN, TASK and HSE06, in our DFT code (153 atoms): 212 s on 32 vCPUs (AMD EPYC).", "r²SCAN relaxations that test the cell's ageing, in our DFT code (154 atoms): 3,619 s on 16 vCPUs (Intel Xeon)."]}